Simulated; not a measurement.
{"series": "Core levels after adsorption of the compounds MF3 on hydroxylated monoclinic ZrO₂(-111), with 4.5 bridging OH per nm²", "what_changes": "the central atom M", "about": "These values are gathered from the members' own records, and the series may have further members that aren't given here. A pair of members is compared in the methods that have both. The methods disagree on it if two put it in opposite orders, each by more than any stated margin, and it's otherwise too close to tell if one is within that margin. Signs are counted likewise. A percentage is null where the mean size is within the margin. Agreement between methods doesn't show that they're right.", "quantities": [{"quantity": "shift of the named atom's line from the free molecule's, in eV", "methods_and_checks": ["Plane-wave PAW DFT in VASP 6.6.1, as the difference of total energies with and without a core hole, corrected on a surface for the hole's periodic images. Each functional takes the same structure, which r²SCAN+rVV10 in our DFT code relaxed, mostly from a learned potential's proposal. Each element's binding energies are tied to one measured line, so the functionals' agreement on their size shows little, and it's their changes between members that test them. The runs have a frozen core, and on our test molecules r²SCAN's 2p shifts of Al, Si, P and S were on average 6 to 7% larger than all-electron PySCF's, by up to 0.6 eV, and some metals' were off by as large a share or more. A small shift whose initial- and final-state parts nearly cancel can be off by a larger one. A member with unlike atoms of an element gives the sort that its note names. Unless the quantity names an element, that atom can be of another element from one member to the next, as the one that binds comes first. Outside metals each face has its own zero, its vacuum level, so a change of binding energy between faces includes that of their potentials, and spectra wouldn't show it as it stands. Members can differ in their site and coverage, and their own records have the known errors."], "members": [{"member": "BF3", "note": "1s of B in BF3, bonded to 3 F, and to O of the surface; counted from free BF3's B bonded to 3 F; its sort is unchecked against measurements", "r²SCAN": -3.84, "HSE06": -3.86, "PBEsol": -3.78}, {"member": "NF3", "note": "1s of N in NF3, bonded to 3 F, and to Zr of the surface; counted from free NF3's N bonded to 3 F; its own record has a doubt; its sort is unchecked against measurements. Its energy was slow to settle, probably as electrons drifted into a level that the hole pulls down, so every functional's value may include some or all of that transfer.", "r²SCAN": -2.03, "HSE06": -1.56, "PBEsol": -2.24}, {"member": "ClF3", "note": "2p3/2 of Cl in ClF3, bonded to 2 F, and to O of the surface; counted from free ClF3's Cl bonded to 3 F; its own record has a doubt; its sort is unchecked against measurements. Its energy was slow to settle, probably as electrons drifted into a level that the hole pulls down, so every functional's value may include some or all of that transfer.", "r²SCAN": -4.68, "HSE06": -4.27, "PBEsol": -4.61}], "agreement": {"margin": 0.1, "all methods": {"on_each_member's_sign": {"agree": 3, "disagree": 0}, "on_each_pair's_order": {"agree": 3, "disagree": 0}}, "HSE06 against r²SCAN": {"on_each_member's_sign": {"agree": 3, "disagree": 0}, "on_each_pair's_order": {"agree": 3, "disagree": 0}, "mean_difference": 0.287, "mean_absolute_difference_as_percent_of_the_mean_size": 8.5, "mean_absolute_difference_in_changes_between_members_as_percent_of_their_mean_size": 18.5}, "PBEsol against r²SCAN": {"on_each_member's_sign": {"agree": 3, "disagree": 0}, "on_each_pair's_order": {"agree": 3, "disagree": 0}, "mean_difference": -0.0267, "mean_absolute_difference_as_percent_of_the_mean_size": 3.2, "mean_absolute_difference_in_changes_between_members_as_percent_of_their_mean_size": 10.6}}}, {"quantity": "F 1s binding energy from the clean face's vacuum level, in eV", "methods_and_checks": ["Plane-wave PAW DFT in VASP 6.6.1, as the difference of total energies with and without a core hole, corrected on a surface for the hole's periodic images. Each functional takes the same structure, which r²SCAN+rVV10 in our DFT code relaxed, mostly from a learned potential's proposal. Each element's binding energies are tied to one measured line, so the functionals' agreement on their size shows little, and it's their changes between members that test them. The runs have a frozen core, and on our test molecules r²SCAN's 2p shifts of Al, Si, P and S were on average 6 to 7% larger than all-electron PySCF's, by up to 0.6 eV, and some metals' were off by as large a share or more. A small shift whose initial- and final-state parts nearly cancel can be off by a larger one. A member with unlike atoms of an element gives the sort that its note names. Unless the quantity names an element, that atom can be of another element from one member to the next, as the one that binds comes first. Outside metals each face has its own zero, its vacuum level, so a change of binding energy between faces includes that of their potentials, and spectra wouldn't show it as it stands. Members can differ in their site and coverage, and their own records have the known errors."], "members": [{"member": "BF3", "note": "1s of F in BF3, bonded to B, and to Zr of the surface; its sort is unchecked against measurements", "r²SCAN": 691.12, "HSE06": 691.08, "PBEsol": 691.07}, {"member": "NF3", "note": "1s of F in NF3, bonded to N; its own record has a doubt; its sort is unchecked against measurements. Its energy was slow to settle, probably as electrons drifted into a level that the hole pulls down, so every functional's value may include some or all of that transfer.", "r²SCAN": 693.26, "HSE06": 693.56, "PBEsol": 693.22}, {"member": "ClF3", "note": "1s of F in ClF3, bonded to Zr of the surface; its sort is unchecked against measurements", "r²SCAN": 688.78, "HSE06": 688.68, "PBEsol": 688.86}], "agreement": {"margin": 0.1, "all methods": {"on_each_member's_sign": {"agree": 3, "disagree": 0}, "on_each_pair's_order": {"agree": 3, "disagree": 0}}, "HSE06 against r²SCAN": {"on_each_member's_sign": {"agree": 3, "disagree": 0}, "on_each_pair's_order": {"agree": 3, "disagree": 0}, "mean_difference": 0.0533, "mean_absolute_difference_as_percent_of_the_mean_size": 0.0, "mean_absolute_difference_in_changes_between_members_as_percent_of_their_mean_size": 8.9}, "PBEsol against r²SCAN": {"on_each_member's_sign": {"agree": 3, "disagree": 0}, "on_each_pair's_order": {"agree": 3, "disagree": 0}, "mean_difference": -0.00333, "mean_absolute_difference_as_percent_of_the_mean_size": 0.0, "mean_absolute_difference_in_changes_between_members_as_percent_of_their_mean_size": 2.9}}}, {"quantity": "shift from the substrate's own line, of a surface atom that the species has changed, in eV", "methods_and_checks": ["Plane-wave PAW DFT in VASP 6.6.1, as the difference of total energies with and without a core hole, corrected on a surface for the hole's periodic images. Each functional takes the same structure, which r²SCAN+rVV10 in our DFT code relaxed, mostly from a learned potential's proposal. Each element's binding energies are tied to one measured line, so the functionals' agreement on their size shows little, and it's their changes between members that test them. The runs have a frozen core, and on our test molecules r²SCAN's 2p shifts of Al, Si, P and S were on average 6 to 7% larger than all-electron PySCF's, by up to 0.6 eV, and some metals' were off by as large a share or more. A small shift whose initial- and final-state parts nearly cancel can be off by a larger one. A member with unlike atoms of an element gives the sort that its note names. Unless the quantity names an element, that atom can be of another element from one member to the next, as the one that binds comes first. Outside metals each face has its own zero, its vacuum level, so a change of binding energy between faces includes that of their potentials, and spectra wouldn't show it as it stands. Members can differ in their site and coverage, and their own records have the known errors."], "members": [{"member": "BF3", "note": "3d5/2 of surface Zr bonded to 6 O, and to F of the species; its sort is unchecked against measurements", "r²SCAN": 0.26, "HSE06": 0.28, "PBEsol": 0.25}, {"member": "NF3", "note": "3d5/2 of surface Zr bonded to 6 O, and to N of the species; its sort is unchecked against measurements", "r²SCAN": -0.23, "HSE06": -0.24, "PBEsol": -0.21}, {"member": "ClF3", "note": "3d5/2 of surface Zr bonded to 6 O, and to F of the species; its sort is unchecked against measurements", "r²SCAN": -0.05, "HSE06": -0.05, "PBEsol": -0.04}], "agreement": {"margin": 0.1, "all methods": {"on_each_member's_sign": {"agree": 2, "disagree": 0, "too_close_to_tell": 1}, "on_each_pair's_order": {"agree": 3, "disagree": 0}}, "HSE06 against r²SCAN": {"on_each_member's_sign": {"agree": 2, "disagree": 0, "too_close_to_tell": 1}, "on_each_pair's_order": {"agree": 3, "disagree": 0}, "mean_difference": 0.00333, "mean_absolute_difference_as_percent_of_the_mean_size": 5.6, "mean_absolute_difference_in_changes_between_members_as_percent_of_their_mean_size": 6.1}, "PBEsol against r²SCAN": {"on_each_member's_sign": {"agree": 2, "disagree": 0, "too_close_to_tell": 1}, "on_each_pair's_order": {"agree": 3, "disagree": 0}, "mean_difference": 0.00667, "mean_absolute_difference_as_percent_of_the_mean_size": 7.4, "mean_absolute_difference_in_changes_between_members_as_percent_of_their_mean_size": 6.1}}}]}